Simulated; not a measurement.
{"formula": "Bi11Co2O20", "space_group": "P1", "property": "magnetic ground state among collinear orders", "method": {"name": "r²SCAN+U (U = 2.3 eV on Co)", "program": "dft", "known_error": "On oxides and halides with a U in our tests, it told rightly whether a magnet has a net moment or is an antiferromagnet in 158 of 184, missed measured ordered moments by 0.3 μB on average, and gave an order to 10 of 11 that really have none. Its competing phases and elements may have used any of our builds. Put on one zero, their energies agreed within 0.13 meV per atom in nine of ten, but about one magnetic run in fifty ended in another state."}, "notes": ["The moments are spins alone, and a site's is that within a sphere whose radius is about 0.4 of its atom's shortest bond.", "A label such as Co1 counts that element's sites, in the structure's order.", "The values with spin–orbit coupling rest on a further run, with no atom moved and the spins started along c. All the others leave it out.", "In our tests on oxides, the gap in r²SCAN with a U missed measured ones by 0.5 eV on average, and was about as often too wide as too narrow."], "caution": "Some of these results are doubtful; see the notes after them.", "values": {"magnetic_order": "ferrimagnetic", "kind_of_order_is_decided_in_this_method": false, "net_moment_μB_per_formula_unit": 1.0, "magnetisation_T": 0.022, "site_moments_μB": {"Co1": -2.79, "Co2": 2.9, "O2": -0.16, "O8": -0.14, "O9": 0.38, "O10": -0.15, "O12": 0.43, "O14": 0.34}, "with_spin_orbit": {"sizes_of_spin_moments_μB": {"Co": {"from": 2.78, "to": 2.89}, "O": {"from": 0.0, "to": 0.44}}, "net_spin_moment_μB_per_formula_unit": 1.0}, "without_it_on_the_same_k_points": {"sizes_of_spin_moments_μB": {"Co": {"from": 2.79, "to": 2.9}, "O": {"from": 0.0, "to": 0.43}}, "net_spin_moment_μB_per_formula_unit": 1.0}, "list_of_orders": [{"order": "the ground state's order (spins opposed in all of the Co1–Co2 pairs at 3.34 Å, all at 5.96 Å, all at 6.92 Å and all at 7.73 Å)", "energy_meV_per_magnetic_atom": -76}, {"order": "spins opposed in all of the Co1–Co2 pairs at 3.34 Å, all at 5.96 Å, none at 6.92 Å and all at 7.73 Å", "energy_meV_per_magnetic_atom": -75}, {"order": "spins opposed in all of the Co1–Co2 pairs at 3.34 Å, all at 5.96 Å, all at 6.92 Å and none at 7.73 Å", "energy_meV_per_magnetic_atom": -75}, {"order": "spins opposed in all of the Co1–Co2 pairs at 3.34 Å, none at 5.96 Å, all at 6.92 Å and none at 7.73 Å", "energy_meV_per_magnetic_atom": -75}, {"order": "parallel spins", "energy_meV_per_magnetic_atom": 0}]}, "structure": {"cell": {"a": 9.008, "b": 8.832, "c": 8.599, "alpha": 108.86, "beta": 108.87, "gamma": 110.3}, "sites": [["Bi", "1a", 0, 0, 0], ["Bi", "1a", -0.0145, 0.6416, 0.3332], ["Bi", "1a", 0.1562, 0.1452, 0.6903], ["Bi", "1a", 0.1989, 0.5405, 0.0539], ["Bi", "1a", 0.2898, 0.8361, 0.8247], ["Bi", "1a", 0.3659, 0.0434, 0.3891], ["Bi", "1a", 0.6208, 0.6672, -0.0008], ["Bi", "1a", 0.6521, 0.8225, 0.477], ["Bi", "1a", 0.701, 0.1889, 0.8816], ["Bi", "1a", 0.8025, 0.4956, 0.6784], ["Bi", "1a", 0.8578, 0.1871, 0.3398], ["Co", "1a", 0.345, 0.4348, 0.5166], ["Co", "1a", 0.5001, 0.3642, 0.2126], ["O", "1a", 0.1053, 0.9522, 0.8012], ["O", "1a", 0.1248, 0.221, 0.4245], ["O", "1a", 0.141, 0.7069, 0.9349], ["O", "1a", 0.0853, 0.604, 0.5613], ["O", "1a", 0.2385, 0.7121, 0.3091], ["O", "1a", 0.2569, 0.9856, 0.5777], ["O", "1a", 0.3549, 0.4227, 0.3047], ["O", "1a", 0.3963, 0.5978, 0.7572], ["O", "1a", 0.4477, 0.353, -0.0106], ["O", "1a", 0.5078, 0.3455, 0.5995], ["O", "1a", 0.4907, 0.7382, 0.1733], ["O", "1a", 0.501, 0.1651, 0.2135], ["O", "1a", 0.6155, 0.0754, 0.5494], ["O", "1a", 0.7181, 0.5681, 0.3886], ["O", "1a", 0.7495, 0.9651, 0.0706], ["O", "1a", 0.7821, 0.7239, 0.8169], ["O", "1a", 0.8597, 0.45, 0.9216], ["O", "1a", 0.8707, 0.9553, 0.4428], ["O", "1a", 0.8812, 0.0972, 0.8335], ["O", "1a", 0.8989, 0.3446, 0.1873]], "relaxed_in": "r²SCAN+U (U = 2.3 eV on Co)", "starting_structure": "a calculated one from the Materials Project"}, "ground_state": {"method": "r²SCAN+U", "program": "dft", "energy_above_hull_meV_per_atom": 53}, "notes_on_the_results": {"notes": ["By their coarse meshes of k-points, the list's energies can be several meV off.", "The crystal's relaxation moved far from the starting structure.", "The magnetic order is undecided, since the lowest states are too close to rank with confidence. One of them has opposed spins and no net moment, and the values are for another. Spins are opposed in all of the Co1–Co2 pairs at 3.33 Å.", "This is the lowest state found from 17 collinear starts. The list's distances and energies, per Co, are from rougher runs with fewer k-points, on the structure relaxed from parallel spins. With the two compared states relaxed and with the full k-points, this state lies 88 meV per Co below parallel spins. The gap depends on the order: in r²SCAN+U and on the same k-points, another state, with opposed spins and no net moment, has a gap that is 0.08 eV wider. The list leaves out further states, from −75 up.", "The electrons with a U may settle in several states, and this is the lowest that a search found in this cell."]}}